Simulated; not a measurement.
{"formula": "SnI2", "space_group": "C2/m", "property": "relaxed structure and formation energy", "method": {"name": "r²SCAN+rVV10", "program": "our DFT code", "known_error": "On layered crystals in our tests, it missed measured formation enthalpies by 0.08 eV per atom and volumes by 1.9% on average. Its competing phases and elements may have used one too. Put on one zero, their energies agreed within 0.13 meV per atom in nine of ten, but about one magnetic run in fifty ended in another state."}, "notes": ["A learned potential took the relaxation's first steps, and DFT finished it. No distortion of lower symmetry was looked for, except any that an order of spins or orbitals brings, so the crystal may be unstable against one.", "The values with spin–orbit coupling rest on a further run, with no atom moved. All the others leave it out. In our tests on six compounds, our DFT code and VASP differed by 0.01 eV per atom on average in the coupling's effect on the formation energy.", "The hull is built from a list of measured and predicted phases of these elements, in the same method. Most of those were relaxed by a learned potential and then loosely by DFT, which in a few left the potential's cell as it was.", "A label such as Sn1 counts that element's sites, in the structure's order.", "The gap of a halide in r²SCAN+rVV10 is typically 25 to 35% too narrow, by our tests.", "With spin–orbit coupling a gap in r²SCAN+rVV10 is usually too narrow, so it needn't be nearer the real one than the gap without."], "structure": {"cell": {"a": 14.224, "b": 4.447, "c": 10.924, "beta": 92.15}, "sites": [["Sn", "2a", 0, 0, 0], ["Sn", "4i", 0.267, 0, 0.308], ["I", "4i", 0.0787, 0, 0.7308], ["I", "4i", 0.3528, 0, 0.9224], ["I", "4i", 0.3604, 0, 0.5609]], "relaxed_in": "r²SCAN+rVV10", "before_relaxation": {"source": "a calculated one from the Materials Project", "space_group": "C2/m", "cell": {"a": 14.552, "b": 4.491, "c": 11.102, "beta": 91.83}, "sites": [["Sn", "2a", 0, 0, 0], ["Sn", "4i", 0.2687, 0, 0.3117], ["I", "4i", 0.0827, 0, 0.7341], ["I", "4i", 0.3567, 0, 0.9213], ["I", "4i", 0.3586, 0, 0.5596]]}}, "values": {"formation_energy_eV_per_atom": -0.519, "energy_above_hull_meV_per_atom": 0, "cohesive_energy_eV_per_atom": 2.64, "band_gap_eV": 1.82, "gap_is_direct": false, "least_direct_gap_eV": 2.02, "density_g_per_cm3": 5.37, "volume_Å3_per_atom": 38.37, "magnetic_order": "none", "formation_energy_with_spin_orbit_eV_per_atom": -0.499, "band_gap_with_spin_orbit_eV": 1.67, "least_direct_gap_with_spin_orbit_eV": 1.91, "dimensions_of_bonding": 2, "is_polar": false, "nearest_neighbours_Å": {"Sn–I": 3.02}, "neighbours": {"Sn1": "6 I (4 at 3.15 and 2 at 3.19 Å) [SnI₆ octahedron]", "Sn2": "7 I (5 at 3.02 to 3.24 and 2 at 3.72 Å) [1 more I at 4.43 Å]", "I1": "3 Sn (2 at 3.16 and 1 at 3.19 Å)", "I2": "4 Sn (2 at 3.15 and 2 at 3.72 Å, the nearest two 90° apart)", "I3": "3 Sn (1 at 3.02 and 2 at 3.24 Å)"}, "lowest_mixture_of_other_formulas": [{"formula": "SnI4", "space_group": "Pa-3", "share_of_atoms": 0.833, "formation_energy_eV_per_atom": -0.404, "structure_is_from": "the Materials Project"}, {"formula": "Sn", "share_of_atoms": 0.167}], "energy_above_that_mixture_meV_per_atom": -182}, "measured": ["Measured: band gap 2.4 eV.", "Measured on SnI2 (layered 2H-PbI2 type (1T) monolayer, P-3m1): band gap 2.9 eV (monolayer, film, scanning tunnelling spectroscopy).", "Measured: cohesive energy 2.27 eV per atom (heats of formation).", "Measured: cohesive energy 168 kcal/mol (298 K).", "Measured: density 5.28 g/cm³ (monoclinic).", "Measured: density 5.28 g/cm³ (298 K).", "Measured: formation enthalpy -144 kJ/mol, or -0.497 eV per atom (at 298 K, from heats of solution).", "Measured: formation enthalpy -144 kJ/mol (monoclinic).", "Measured: formation enthalpy -34.4 kcal/mol, or -0.497 eV/atom (298 K)."], "notes_on_the_results": {"notes": ["Through its 6 I, Sn1 shares edges with 4 Sn, and corners with 8 Sn (Sn–I–Sn 113 to 152°). Through its 7 I, Sn2 shares faces with 2 Sn, edges with 3 Sn, and corners with 4 Sn.", "The strongest bonds, judged by their lengths, form layers, and the shortest contact between those is Sn–I at 3.72 Å.", "The formation energy is relative to grey Sn and solid I₂.", "Another structure of this formula, one built by analogy in space group P3m1, lies 4 meV per atom below the crystal, which counts as a tie, and its volume is about 6% larger.", "No moments survive from a start with parallel spins.", "The band gap is indirect, from a point near k = (0, 0.22, 0.5) to the zone-boundary point k = (1, 0, −0.5). The least direct gap lies at a point near k = (0.08, 0.24, 0.43). Here k is in the reciprocal axes of the conventional cell."]}, "run_times": {"relaxation_and_ground_state": ["Our DFT code, r²SCAN+rVV10 single point, 2 runs (9 atoms, 24 k-points): 6 s and 15 s (spin-polarised) on 4 vCPUs (AMD EPYC).", "Our DFT code, r²SCAN+rVV10 relaxation (9 atoms, 24 k-points, 7 steps): 23 s on 4 vCPUs (AMD EPYC).", "Our DFT code, r²SCAN+rVV10 relaxation (9 atoms, 108 k-points, 5 steps): 12 s on 16 vCPUs (AMD EPYC).", "Our DFT code, r²SCAN+rVV10 single point with band energies, 2 runs (9 atoms, 30 k-points): 9 s (bands at 80 k-points) and 15 s (bands at 46 k-points) on 16 vCPUs (AMD EPYC).", "Our DFT code, r²SCAN+rVV10 single point with band energies, 3 runs (9 atoms, 30 k-points): from 12 s (bands at 15 k-points) to 18 s (bands at 30 k-points) on 4 vCPUs (AMD EPYC), summing to 45 s.", "Our DFT code, r²SCAN+rVV10+SOC single point with band energies, 2 runs (9 atoms, 24 k-points): 11 s (bands at 13 k-points) and 16 s (with a search for the band edges over many further k-points) on 16 vCPUs (AMD EPYC).", "Together these used 23 vCPU-minutes."]}}